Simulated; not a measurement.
{"property": "migration barrier of a dopant or an impurity", "host": "Ge", "host_structure": "diamond-cubic", "guest": "Cu", "defect": "interstitial Cu", "charge": 1, "unpaired_electrons": 0, "choice_of_charge": "A rough first look in r²SCAN tried the charges +2, +1 and 0, and set aside +2 and 0, for which it had no lowest form that held its carriers. This one was taken as the only one left. It needn't be the stable one at a given Fermi level.", "definition": "The highest point of the lowest path that was found on which the guest can travel without end in at least one direction, counted from the defect's lowest form (a form is a relaxed local minimum), at a fixed charge and spin. As for diffusion in equilibrium, the path needn't pass through that form, though a guest that starts there has to get out of it first. The guest may take a host atom's site while that atom stays beside it (within 3.3 Å for the lowest form, unless the path has a lower one, and about 4.7 Å on the way, or 0.3 Å more in the larger cell). It leaves out the energy to form the defect, and any trapping at others.", "method": "Plane-wave PAW DFT in our DFT code, on the host's r²SCAN lattice, with the supercell fixed and all atoms free. Forms were relaxed from many starts and joined by climbing-image elastic bands, in r²SCAN at 420 eV, in 64 sites with 2×2×2 k-points. The search then went on from its low forms and hops in 216 sites with one mean-value k-point. In all it took 43 relaxations and 16 bands in r²SCAN. r²SCAN's barrier is from single points on the deciding structures, at 520 eV with 2×2×2 k-points. HSE06's adds to each of those the change from r²SCAN to HSE06 in the 64-site cell, where both relaxed the forms and the bands. HSE06 had no search of its own. The barrier has no spin polarisation. Single points at 420 eV, with the searches' k-points, then tested the lowest form and the highest saddle against r²SCAN's triplet and, if that lay under 2.5 eV above, against a start with opposite spins. Warnings about magnetism can come from those. A charged cell has a uniform background, and no correction, which would nearly cancel in a barrier. There is no zero-point, thermal, spin–orbit or added dispersion term.", "known_errors": "Against measured barriers of interstitials, r²SCAN missed 13 in covalent semiconductors, mostly silicon, by 0.11 eV on average (at worst 0.75 too low); 5 of H, Li and He in TiO₂, SnO₂ and In₂O₃ by 0.42 eV on average (at worst 1.15 too low); and 10 loosely measured ones, most in nitrides, by 0.43 eV on average (at worst 1.15 too low). HSE06 did about as well. None was of a halogen or in HfO₂, ZrO₂ or Al₂O₃, and a measured barrier can include trapping or be along a harder direction. The search can miss a lower form or path. A second one, with other random starts and twice the effort, moved 3 of 97 barriers by over 0.1 eV. VASP, on the same structures, came within 0.02 eV of 18 r²SCAN barriers of closed-shell defects in hosts with a gap, on average, and 0.11 at worst.", "doubts": ["Some of these results are doubtful; see the notes after them."], "migration_barrier_eV": {"r2SCAN": 0.07, "HSE06": 0.03}, "r2SCAN_barrier_is_for_travel": "in all three dimensions", "directions": {"about": "These are r²SCAN's as relaxed, and those by extent count from form A. Directions and planes are in the conventional cell, and stand for their equivalents, which together may span more dimensions than one path does. All but the lowest had a lighter search, and so are upper bounds.", "r2SCAN_barriers_by_extent_of_travel_eV": {"in all three dimensions": 0.08}}, "path": {"about": "Structures and energies here are r²SCAN's as relaxed, before the final single points, and energies count from form A. A letter stands for all of a form's copies by symmetry, and a hop may be taken either way. Up to five of the lowest forms are listed, with those on the path. Other atoms than those named may lie well off their sites.", "forms": {"A": {"r2SCAN_energy_eV": 0.0, "is": "Cu between the sites. Nearest to the guest are 6 Ge at 2.45 to 2.46 Å."}, "B": {"r2SCAN_energy_eV": 0.08, "is": "Cu between the sites. Nearest to the guest are 4 Ge at 2.51 to 2.53 Å and 6 Ge at 2.85 to 2.88 Å."}}, "hops": [{"hop": 1, "between": ["A", "A"], "largest_moves": "Cu by 2.0 Å", "r2SCAN_energies_along_it_eV": [0.0, 0.04, 0.08, 0.08, 0.04, 0.0], "is_the_highest": true}], "a_sequence_of_hops_that_repeats": [1], "at_the_highest_saddle": "Nearest to the guest are 3 Ge at 2.48 Å, 4 Ge at 2.70 to 2.74 Å and 3 Ge at 3.01 to 3.02 Å."}, "r2SCAN_as_relaxed_by_sites_in_the_supercell_eV": {"64": 0.08, "216": 0.08, "64, for the larger cell's form and saddle": 0.08}, "structures": {"about": "The cells are the host's r²SCAN ones. The atoms are those within 4.5 Å of the guest, in Å from it, as r²SCAN relaxed them. The saddle needn't lie beside the lowest form.", "space_group": "Fd-3m (227)", "conventional_cell_ang": [[5.675, 0.0, 0.0], [0.0, 5.675, 0.0], [0.0, 0.0, 5.675]], "supercell_ang": [[0.0, -17.025, 0.0], [-17.025, 0.0, 0.0], [0.0, 0.0, -17.025]], "lowest_form": ["Cu 0.00 0.00 0.00", "Ge 0.74 -2.22 -0.74", "Ge 0.74 0.74 2.22", "Ge -2.22 0.74 -0.74", "Ge -0.74 2.22 0.73", "Ge -0.74 -0.73 -2.22", "Ge 2.23 -0.74 0.74", "Ge -2.12 -2.12 2.12", "Ge 2.12 2.12 -2.12", "Ge -0.71 -0.71 3.57", "Ge -0.71 -3.57 0.71", "Ge -3.57 -0.71 0.71", "Ge 0.72 0.72 -3.57", "Ge 0.72 3.57 -0.72", "Ge 3.58 0.72 -0.72"], "highest_saddle": ["Cu 0.00 0.00 0.00", "Ge -1.62 1.32 -1.32", "Ge 1.33 1.32 1.63", "Ge 1.33 -1.63 -1.32", "Ge -1.55 -1.56 1.56", "Ge -0.14 2.72 0.14", "Ge -0.14 -0.14 -2.72", "Ge 2.73 -0.15 0.15", "Ge -3.01 -0.13 0.13", "Ge -0.13 -0.13 3.01", "Ge -0.13 -3.01 0.13"]}, "notes_on_the_results": {"doubts": ["The lowest form's or the saddle's largest moves, in the smaller cell and then in HSE06, add up to over 0.8 Å, so HSE06's value is less sure."]}, "warnings_in_any_run_including_those_set_aside": {"cutoff_below_recommended": "The cutoff of 420 eV is below the recommended 500 eV.", "lost_moment": "An atom or the cell lost its initial magnetic moment.", "neb_end_point": "The last end point is at least 0.027 eV higher than another geometry on the same side of the energy maximum, so the barrier from this end point is underestimated.", "no_starting_moments": "The calculation may have missed a lower-energy magnetic state."}, "run_times": ["a first look at one charge, with several r²SCAN relaxations side by side, in our DFT code (65 atoms): 671 s on 16 vCPUs (AMD EPYC).", "a stretch of the search, which is many r²SCAN relaxations and elastic bands, in our DFT code, 2 runs (65 atoms): 1,124 to 6,079 s each on 16 vCPUs (AMD EPYC).", "r²SCAN single point, in our DFT code, 2 runs (65 atoms): 73 s each on 16 vCPUs (AMD EPYC).", "a stretch of the search, which is many r²SCAN relaxations and elastic bands, in our DFT code (217 atoms): 2,118 s on 32 vCPUs (AMD EPYC).", "r²SCAN single point, at the higher cutoff and on the finer mesh, in our DFT code, 3 runs (217 atoms): 537 to 852 s each on 16 vCPUs (AMD EPYC).", "relaxations in r²SCAN and then in HSE06, in our DFT code, 2 runs (65 atoms): 297 to 336 s each on 16 vCPUs (AMD EPYC).", "elastic bands in r²SCAN and then in HSE06, with their ends' relaxations, in our DFT code (65 atoms): 1,602 s on 16 vCPUs (AMD EPYC).", "HSE06 single point, in our DFT code (65 atoms): 286 s on 16 vCPUs (AMD EPYC).", "r²SCAN single points that test a closed shell against spin-polarised states, in our DFT code (217 atoms): 758 s on 32 vCPUs (AMD EPYC).", "r²SCAN and HSE06 single points that test a closed shell against spin-polarised states, in our DFT code, 2 runs (65 atoms): 1,917 to 2,699 s each on 16 vCPUs (AMD EPYC, Intel Xeon)."]}